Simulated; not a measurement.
{"material": "amorphous Si₄₀K₂₇Al₂₀Ge₁₃ oxide", "family": "silicate glasses and oxynitrides", "design": {"base": "Si", "second": "Al", "second_percent": 20, "third": "Ge", "third_percent": 13, "fourth": "K", "fourth_percent": 27, "nitrogen": 0}, "nominal_atomic_percent": {"Al": 8.02, "Ge": 5.21, "K": 10.82, "O": 59.92, "Si": 16.03}, "method": "One cell of this glass, which learned potentials quenched from the melt and DFT then relaxed. One cell's values scatter about the glass's. Springs kept the hot anions from pairing. So fast a quench leaves more disorder than a real glass has, and the composition may really crystallise or unmix. VASP then calculated the cells in r²SCAN+rVV10 at one k-point, without spin. A cell counts as relaxed if no force is over 0.15 eV/Å. A learned potential proposes how the ions follow a strain or a field, and directions in which it slides are pinned. That can leave one cell's modulus a fifth too high. The moduli are Voigt's averages, an upper bound. Neighbours are counted within 1.32 times the cation's usual distance to its three nearest anions, and their means are over the cations. The mean bond length averages each kind of bond's median. The formation energy is from the elements' crystals and molecules, whose runs had their own cutoff and k-meshes, with no correction. The electrons' responses are plain r²SCAN's. The spectrum is of independent electrons on a finer mesh, with the empty bands raised by HSE06's shift. Tauc's line is fitted where α is 30,000 to 200,000 per cm, and no gap is given where it ends well below the cells' lowest transitions. The index is at 633 nm, from ε∞ in a finite field, with that spectrum's dispersion.", "check_against_measurements": {"summary": "Against measurements on dense films and bulk glasses of oxides and oxynitrides, this method's mean error, and its root-mean-square error in a change, were: density 1% low and 5% (45 cases); Young's modulus 18% low and 21% (29 cases); index 1% high and 3% (34 cases); dielectric constant κ 3% low and 37% (76 cases); Tauc gap 13% low and 23% (31 cases, and 1 with no value). Over amorphous materials of all sorts, they were 1% high and 2% for 50 bond lengths, and 1% high and 13% for 53 coordination numbers. No formation energy or thermal conductivity was compared.", "properties": {"density": {"bar": "met", "least_change_taken_as_resolved": "12%"}, "Young's modulus": {"bar": "missed, with an error in a change of 21% (23% among films), against a bar of 11% and 64% for predicting no change", "least_change_taken_as_resolved": "26%"}, "refractive index": {"bar": "missed, with an error in a change of 4.1% among films, against a bar of 3.5% and 19% for predicting no change", "least_change_taken_as_resolved": "7%"}, "dielectric constant κ": {"bar": "missed, with an error in a change of 37% (45% among films), against a bar of 15% and 90% for predicting no change", "least_change_taken_as_resolved": "57%"}, "Tauc gap": {"bar": "missed, with an error in a change of 23%, against a bar of 9% and 39% for predicting no change", "least_change_taken_as_resolved": "26%"}, "mean bond length": {"bar": "missed, with an error in a change of 2.7% among films, against a bar of 2% and 22% for predicting no change", "least_change_taken_as_resolved": "4%"}, "mean coordination number": {"bar": "missed, with an error in a change of 13% (15% among films), against a bar of 10% and 69% for predicting no change", "least_change_taken_as_resolved": "17%"}}}, "atoms_in_the_cell": {"Al": 8, "Ge": 5, "K": 12, "O": 60, "Si": 16}, "density_g_per_cm3": 2.572, "youngs_modulus_gpa": 48.292, "mean_coordination": 4.927, "mean_bond_length_angstrom": 2.215, "formation_energy_ev_per_atom": -2.734, "static_dielectric_constant": 5.444, "refractive_index": 1.52, "tauc_gap_ev": 5.584, "bulk_modulus_gpa": 36.304, "shear_modulus_gpa": 18.889, "electronic_dielectric_constant": 2.277, "hse06_gap_between_levels_at_gamma_ev": 4.559, "failures": [], "structure_from_the_learned_potential": {"cubic_cell_side_angstrom": 11.691, "positions_angstrom": {"Al": [[8.443, 8.329, 3.062], [3.737, 2.844, 3.412], [6.799, 5.211, 9.021], [7.354, 10.87, 1.971], [5.057, 1.059, 0.917], [9.076, 11.159, 6.768], [4.27, 10.807, 6.169], [4.413, 11.467, 3.045]], "Ge": [[3.023, 8.381, 11.408], [6.847, 0.448, 4.87], [1.289, 2.933, 3.22], [8.503, 5.229, 6.236], [11.303, 1.551, 7.534]], "K": [[0.896, 11.328, 4.877], [3.291, 3.425, 10.91], [1.158, 5.569, 0.625], [6.478, 11.373, 8.828], [1.418, 4.707, 6.815], [11.526, 9.362, 0.221], [5.532, 6.499, 3.893], [9.277, 2.114, 3.059], [1.586, 8.728, 8.401], [8.956, 8.222, 9.242], [10.121, 3.835, 9.979], [6.957, 6.123, 0.53]], "O": [[3.042, 10.421, 2.995], [11.082, 3.218, 7.609], [0.938, 8.807, 3.305], [2.386, 2.032, 4.259], [3.83, 0.329, 7.282], [1.943, 7.212, 6.28], [1.363, 1.25, 7.133], [5.601, 9.932, 6.797], [5.606, 11.232, 1.722], [7.791, 9.248, 1.783], [9.081, 6.863, 6.05], [3.288, 7.921, 3.972], [2.739, 8.218, 1.464], [2.969, 9.69, 5.87], [3.418, 2.672, 8.243], [11.208, 9.736, 9.385], [6.879, 2.182, 4.455], [8.163, 4.957, 7.906], [4.718, 7.943, 11.263], [7.419, 8.226, 4.491], [2.354, 0.54, 9.473], [5.563, 2.756, 6.617], [10.484, 0.479, 6.359], [7.022, 7.821, 7.097], [4.83, 8.22, 8.644], [11.125, 7.161, 1.843], [4.391, 1.497, 2.516], [5.081, 11.571, 4.705], [0.86, 3.12, 11.517], [7.714, 11.368, 3.628], [2.604, 3.806, 2.403], [1.032, 0.429, 0.118], [2.601, 10.095, 11.056], [10.31, 1.768, 0.33], [8.153, 0.481, 1.131], [5.83, 2.188, 9.235], [3.68, 0.775, 11.634], [11.095, 0.797, 9.132], [4.589, 7.575, 6.111], [5.238, 4.616, 8.444], [0.359, 3.922, 4.326], [7.559, 0.304, 6.4], [7.195, 4.132, 10.372], [9.722, 4.466, 5.209], [6.616, 6.733, 9.811], [8.136, 1.651, 10.488], [6.759, 9.333, 10.198], [8.997, 9.5, 6.253], [11.4, 6.502, 4.31], [10.328, 4.772, 2.599], [8.577, 6.669, 2.448], [9.025, 11.013, 8.488], [4.857, 3.831, 4.278], [5.963, 2.323, 0.183], [1.921, 7.37, 10.634], [10.061, 8.768, 3.617], [0.284, 1.919, 2.217], [9.72, 11.179, 10.952], [9.666, 5.709, 0.13], [7.021, 4.718, 5.376]], "Si": [[5.012, 3.071, 8.107], [0.258, 1.853, 0.517], [11.313, 7.833, 3.345], [9.851, 6.067, 1.634], [2.535, 8.879, 2.908], [5.502, 8.382, 7.179], [8.143, 8.206, 5.93], [10.346, 11.05, 9.413], [2.415, 0.014, 11.006], [10.83, 4.987, 4.14], [9.065, 0.816, 11.563], [6.092, 3.39, 5.221], [6.802, 2.592, 10.518], [2.7, 1.172, 8.024], [3.072, 8.052, 5.626], [5.785, 8.137, 10.005]]}}, "structure_relaxed_by_dft": {"cubic_cell_side_angstrom": 11.664, "positions_angstrom": {"Al": [[8.419, 8.301, 3.081], [3.743, 2.851, 3.396], [6.807, 5.21, 9.009], [7.318, 10.815, 1.963], [5.042, 1.036, 0.907], [9.043, 11.138, 6.754], [4.251, 10.779, 6.147], [4.386, 11.452, 3.039]], "Ge": [[2.993, 8.351, 11.351], [6.822, 0.445, 4.86], [1.299, 2.915, 3.21], [8.516, 5.203, 6.241], [11.245, 1.592, 7.496]], "K": [[0.858, 11.267, 4.855], [3.304, 3.44, 10.898], [1.15, 5.558, 0.645], [6.434, 11.34, 8.819], [1.505, 4.633, 6.754], [11.505, 9.327, 0.214], [5.541, 6.468, 3.893], [9.303, 2.054, 3.119], [1.605, 8.735, 8.343], [8.959, 8.19, 9.281], [10.093, 3.84, 9.961], [6.917, 6.17, 0.57]], "O": [[3.021, 10.401, 2.985], [10.997, 3.262, 7.539], [0.934, 8.792, 3.327], [2.408, 2.025, 4.256], [3.794, 0.315, 7.267], [1.923, 7.163, 6.227], [1.34, 1.299, 7.107], [5.592, 9.904, 6.753], [5.578, 11.183, 1.723], [7.753, 9.187, 1.788], [9.086, 6.844, 6.054], [3.3, 7.892, 3.941], [2.675, 8.214, 1.436], [2.96, 9.647, 5.853], [3.411, 2.683, 8.215], [11.22, 9.755, 9.34], [6.889, 2.181, 4.435], [8.186, 4.944, 7.92], [4.697, 7.918, 11.253], [7.397, 8.198, 4.508], [2.315, 0.571, 9.446], [5.533, 2.725, 6.575], [10.44, 0.494, 6.327], [7.016, 7.794, 7.112], [4.823, 8.241, 8.642], [11.095, 7.169, 1.838], [4.394, 1.505, 2.502], [5.051, 11.564, 4.696], [0.87, 3.101, 11.501], [7.685, 11.311, 3.626], [2.604, 3.811, 2.392], [0.995, 0.395, 0.105], [2.578, 10.058, 10.962], [10.279, 1.763, 0.352], [8.127, 0.452, 1.135], [5.836, 2.193, 9.19], [3.645, 0.752, 11.626], [11.038, 0.85, 9.106], [4.578, 7.536, 6.11], [5.259, 4.621, 8.394], [0.36, 3.89, 4.318], [7.527, 0.313, 6.4], [7.182, 4.135, 10.368], [9.68, 4.441, 5.149], [6.6, 6.727, 9.797], [8.124, 1.644, 10.46], [6.756, 9.328, 10.225], [8.986, 9.479, 6.254], [11.374, 6.479, 4.298], [10.358, 4.754, 2.547], [8.578, 6.629, 2.498], [8.997, 10.995, 8.472], [4.87, 3.842, 4.246], [5.935, 2.298, 0.162], [1.899, 7.327, 10.574], [10.032, 8.763, 3.628], [0.313, 1.864, 2.22], [9.708, 11.15, 10.929], [9.615, 5.753, 0.112], [7.006, 4.714, 5.408]], "Si": [[5.009, 3.076, 8.068], [0.257, 1.831, 0.524], [11.281, 7.821, 3.35], [9.832, 6.062, 1.627], [2.521, 8.858, 2.895], [5.495, 8.36, 7.168], [8.135, 8.177, 5.942], [10.327, 11.051, 9.386], [2.386, 0.008, 10.965], [10.813, 4.963, 4.11], [9.041, 0.809, 11.546], [6.093, 3.385, 5.201], [6.791, 2.591, 10.487], [2.679, 1.19, 7.998], [3.067, 8.008, 5.596], [5.777, 8.132, 10.003]]}}, "run_times": ["melt and quench on the learned potential PET-MAD-S 1.6 (with VASP's single points, to correct its pressure), 6 runs (98 to 102 atoms): 7,031 to 13,603 s each on 4 vCPUs (AMD EPYC).", "r²SCAN+rVV10 relaxation in VASP, 6 runs (98 to 102 atoms): 646 to 3,262 s each on 16 vCPUs (AMD EPYC, Intel Xeon).", "r²SCAN response to a field in VASP, 4 runs (98 to 101 atoms): 987 to 2,969 s each on 16 vCPUs (AMD EPYC, Intel Xeon).", "r²SCAN+rVV10 force constants in VASP, 4 runs (98 to 101 atoms): 1,058 to 1,993 s each on 16 vCPUs (AMD EPYC).", "r²SCAN+rVV10 elastic constants in VASP, 6 runs (98 to 102 atoms): 2,205 to 3,035 s each on 16 vCPUs (AMD EPYC, Intel Xeon).", "HSE06 levels in VASP, 4 runs (98 to 101 atoms): 167 to 302 s each on 16 vCPUs (AMD EPYC, Intel Xeon).", "r²SCAN optical spectrum in VASP, 4 runs (98 to 101 atoms): 631 to 1,418 s each on 16 vCPUs (AMD EPYC)."]}